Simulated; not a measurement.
{"molecule": "Ga(NEt2)", "what": "How (diethylamido)gallium ionises, takes up an electron and breaks into ions, in the gas", "formula": "C4H10GaN", "ligands": {"NEt2": "diethylamido"}, "about": "Each species is calculated as one molecule in vacuum, in its lowest form found. Molecules are chosen to fill series, and some have never been made.", "series": ["The ions of M(NEt2), in the gas", "The ions of GaX, in the gas", "The ions of GaHₙ(NEt2), in the gas", "The ions of GaMeₙ(NEt2), in the gas", "The ions of GaClₙ(NEt2), in the gas", "The ions of Ga(NEt2)ₙ, in the gas", "Ions by the loss of NEt2 from M(NEt2), in the gas", "Ions by the loss of X from GaX, in the gas", "Ions by the loss of NEt2 from GaHₙ(NEt2), in the gas", "Ions by the loss of NEt2 from GaMeₙ(NEt2), in the gas", "Ions by the loss of NEt2 from GaClₙ(NEt2), in the gas", "Ions by the loss of NEt2 from Ga(NEt2)ₙ, in the gas"], "method": {"program": "PySCF 2.15.1, with density fitting. Our own code converges most of its orbitals, by direct minimisation, moves the atoms, and does some of its sums in a faster order.", "structures": "Relaxed in ωB97X-D3(BJ) and def2-TZVP (def2-SVP on C and H past 12 atoms), with core potentials beyond Kr, and with diffuse s and p functions for an anion. Differences of its forces gave the harmonic vibrations. Hirshfeld's charges and spins rest on spherical, spin-restricted Hartree–Fock atoms in their ground configurations, with fractional fillings.", "search": "A neutral's shapes, conformers and spins were searched with the learned potential OrbMol-v2, and then with DFT. Each ion was relaxed in its likely spins, first in def2-SVP, from the neutral's structure, from forms that the potential proposed and, with up to 8 atoms, from stretched and bent ones. It's the lowest form that any start reached, even if its bonds changed. Other isomers weren't searched for, and may lie lower.", "energies": "Differences of single points on those structures, with all electrons and scalar relativity (X2C), in x2c-TZVPPall with diffuse s, p and d functions (on H, x2c-TZVPall with a diffuse s). Each electronic state is the lowest found in ωB97X-D3(BJ), and the other methods start from it. Open shells are unrestricted, and so is a singlet where that was found to lower it. The main method is ωB97M-V, whose VV10 term is added after convergence, and B2GP-PLYP is a double hybrid. Each species has the spin that is lowest in ωB97M-V, unless all three other functionals put another lower. PBE0, and r²SCAN more so, tend to spread a hole or an extra electron too widely, which makes such ions too stable. An anion counts only if it holds its electron, in ωB97M-V and at its own structure, since the energy of one that doesn't depends on the basis.", "CCSD(T)": "On BHandHLYP's determinant of the same state, in x2c-QZVPPall with diffuse s to f functions (on H, x2c-TZVPPall with diffuse s and p). The empty orbitals are cut to the natural ones with fillings over about 10⁻⁴, and MP2 adds the rest. The valence is correlated, with the outer core of groups 1 to 12 and the filled d shell of groups 13 and 14. It isn't extrapolated to a complete basis.", "shared_terms": "Every method's value includes the same spin–orbit shift, from two-component X2C with Boettger's screening, in a split-valence basis, with 30% exact and 70% non-collinear Slater exchange, whose spin part is scaled where a transition metal's spin would otherwise change. In tests that scaling itself lowered a state by up to 0.14 eV (2% of an ionisation energy), and which states had it isn't recorded. The shift can also miss much of a degenerate level's lowering, which matters most in small radicals of heavy metals. Adiabatic values and thresholds are for 0 K, with the same unscaled zero-point energies. Vertical ones have none. An affinity is positive where the anion lies below the neutral.", "neutrals_whose_search_was_refined_in_PBE0-D3(BJ)_in_dft": ["Ga(NEt2)", "NEt2"]}, "checks_against_measurements": ["On 58 measured vertical ionisation energies of main-group molecules (all closed-shell, and mostly halides, hydrides and organics), ωB97M-V is off by a mean of 0.14 eV (1.3%), which passes the limit of 3% that was set beforehand, as do its trends. Its mean signed error is -0.7%, and its largest is 0.64 eV. Its differences between related molecules are 8% off, and 123 of the 123 that are clearly not zero have the right sign. The other methods' mean errors are PBE0-D3(BJ) 2.6% on 58, r²SCAN-D4 3.9% on 58, B2GP-PLYP-D3(BJ) 1.5% on 58, CCSD(T) 0.8% on 57.", "On 34 measured adiabatic ionisation energies of main-group molecules (mostly small hydrides, halides and alkyls, and none of Ga, In, Sn or Zn), ωB97M-V is off by a mean of 0.16 eV (1.6%), which passes the limit of 3% that was set beforehand, as do its trends. It had no case like this one, so this counts as unchecked.", "On 16 measured thresholds of dissociative ionisation (of halomethanes, three hydrides and three carbonyls), ωB97M-V is off by a mean of 0.25 eV (2.1%), which passes the limit of 3% that was set beforehand, as do its trends. It had no case like this one, so this counts as unchecked.", "Vertical affinities and the other thresholds have no check of their own."], "check_of_the_search": "120 of these molecules, of up to 25 atoms, were drawn at random and calculated again from other starts, with twice the search. Of 63 main-group ones, 59 kept their ionisation energies and adiabatic affinity within 0.05 eV (about 0.5% of an ionisation energy), and in 1 a value changed by over 0.2 eV or only one search found the ion. Of 57 with a transition metal, 54 kept their ionisation energies and adiabatic affinity within 0.05 eV (about 0.5% of an ionisation energy), and in none a value changed by over 0.2 eV or only one search found the ion.", "check_in_a_second_code": "Psi4 1.11 repeated ωB97M-V's single points for 56 small molecules drawn at random, from its own first guess and with no search for the electronic state. Of 99 adiabatic ionisation energies and affinities, 88 agree within 0.02 eV (about 0.2% of an ionisation energy, or 1% of an affinity), and 9 differ by over 0.1 eV. In 8 of those Psi4's total energies are the higher, as they would be if it stopped in a higher state. The median difference is 0.3 meV. ", "doubts": ["One determinant may give only part of the spin–orbit lowering of the free Ga⁻, so thresholds that produce it may be too high."], "ionisation": {"vertical_ionisation_energy": {"eV": {"ωB97M-V": 7.73, "PBE0-D3(BJ)": 7.63, "r²SCAN-D4": 7.63, "B2GP-PLYP-D3(BJ)": 7.79, "CCSD(T)": 7.86}, "agreement": "They agree on its sign, and span 0.23 eV (3% of ωB97M-V's).", "of_which_eV": {"spin–orbit": 0.0}}, "adiabatic_ionisation_energy": {"eV": {"ωB97M-V": 7.2, "PBE0-D3(BJ)": 7.1, "r²SCAN-D4": 7.14, "B2GP-PLYP-D3(BJ)": 7.26, "CCSD(T)": 7.36}, "agreement": "They agree on its sign, and span 0.26 eV (4% of ωB97M-V's).", "of_which_eV": {"zero-point": -0.06, "spin–orbit": 0.0}}, "the_ion's_relaxation_from_the_neutral's_structure_in_ωB97M-V_eV": -0.48, "the_orbital_that_is_emptied_in_ωB97M-V": {"percent_on": {"N 2p": 70, "H 1s": 17, "Ga 4p": 8}, "rms_radius_Å": 1.5, "without_that_electron_it_is_a": "doublet"}}, "attachment": {"notes": ["At the neutral's structure, Ga(NEt2)⁻ isn't bound in these calculations, so no vertical affinity is given.", "The lowest form found of Ga(NEt2)⁻ doesn't hold its electron in ωB97M-V."]}, "breaking": {"a_threshold_is": "The least energy that an electron has to bring, for two parts at rest in their lowest forms. An ion can appear later than that, since no barrier or rate of breaking is calculated, and attachment happens only at the molecule's resonances, which aren't calculated either. A negative threshold means that the step gives out energy. To break a bond into neutrals or an ion pair, an electron usually has to excite the molecule first, which can take several eV more than the energy given. Only the breaks that are listed were calculated, and another, such as one within a ligand or the loss of H2 or HX, may need less.", "breaks": [{"parts": [{"species": "Ga", "name": "gallium atom", "spins": {"Ga": "doublet", "Ga⁺": "singlet", "Ga⁻": "triplet"}, "in_ωB97M-V_eV": {"adiabatic ionisation energy": 5.92, "adiabatic electron affinity": 0.18}}, {"species": "NEt2", "name": "diethylaminyl radical", "spins": {"NEt2": "doublet", "NEt2⁺": "singlet", "NEt2⁻": "singlet"}, "in_ωB97M-V_eV": {"adiabatic ionisation energy, to NEt2⁺ (rearranged)": 5.09, "adiabatic electron affinity": 0.66}, "notes": ["NEt2⁺ has 1 stretched or broken C–H bond (1.97 Å) and 1 new N–H contact at a bonding distance (1.02 Å).", "In the search's def2-SVP, the lowest form with the neutral's bonds is a triplet 3.6 eV higher, which may not be a minimum."]}], "thresholds": [{"bond dissociation energy at 0 K": "Ga(NEt2) → Ga + NEt2", "eV": {"ωB97M-V": 3.04, "PBE0-D3(BJ)": 2.99, "r²SCAN-D4": 2.97, "B2GP-PLYP-D3(BJ)": 3.19, "CCSD(T)": 3.17}, "agreement": "They agree on its sign, and span 0.22 eV (7% of ωB97M-V's).", "of_which_eV": {"zero-point": -0.1, "spin–orbit": -0.07}}, {"dissociative ionisation": "e⁻ + Ga(NEt2) → Ga⁺ + NEt2 + 2 e⁻", "eV": {"ωB97M-V": 8.95, "PBE0-D3(BJ)": 9.02, "r²SCAN-D4": 9.13, "B2GP-PLYP-D3(BJ)": 9.14, "CCSD(T)": 9.15}, "agreement": "They agree on its sign, and span 0.20 eV (2% of ωB97M-V's).", "of_which_eV": {"zero-point": -0.1, "spin–orbit": 0.0}, "dissociation_energy_of_Ga(NEt2)⁺_into_these_in_ωB97M-V_eV": 1.76}, {"dissociative ionisation": "e⁻ + Ga(NEt2) → Ga + NEt2⁺ (rearranged) + 2 e⁻", "eV": {"ωB97M-V": 8.13, "PBE0-D3(BJ)": 8.15, "r²SCAN-D4": 8.23, "B2GP-PLYP-D3(BJ)": 8.26, "CCSD(T)": 8.29}, "agreement": "They agree on its sign, and span 0.16 eV (2% of ωB97M-V's).", "of_which_eV": {"zero-point": 0.03, "spin–orbit": -0.07}, "dissociation_energy_of_Ga(NEt2)⁺_into_these_in_ωB97M-V_eV": 0.94}, {"dissociative attachment": "e⁻ + Ga(NEt2) → Ga⁻ + NEt2", "eV": {"ωB97M-V": 2.86, "PBE0-D3(BJ)": 2.65, "r²SCAN-D4": 2.55, "B2GP-PLYP-D3(BJ)": 3.02, "CCSD(T)": 2.92}, "agreement": "They agree on its sign, and span 0.47 eV (16% of ωB97M-V's).", "of_which_eV": {"zero-point": -0.1, "spin–orbit": -0.02}}, {"dissociative attachment": "e⁻ + Ga(NEt2) → Ga + NEt2⁻", "eV": {"ωB97M-V": 2.38, "PBE0-D3(BJ)": 2.41, "r²SCAN-D4": 2.37, "B2GP-PLYP-D3(BJ)": 2.52, "CCSD(T)": 2.44}, "agreement": "They agree on its sign, and span 0.15 eV (6% of ωB97M-V's).", "of_which_eV": {"zero-point": -0.18, "spin–orbit": -0.07}}, {"ion pair": "e⁻ + Ga(NEt2) → Ga⁻ + NEt2⁺ (rearranged) + e⁻", "eV": {"ωB97M-V": 7.96, "PBE0-D3(BJ)": 7.82, "r²SCAN-D4": 7.81, "B2GP-PLYP-D3(BJ)": 8.08, "CCSD(T)": 8.03}, "agreement": "They agree on its sign, and span 0.27 eV (3% of ωB97M-V's).", "of_which_eV": {"zero-point": 0.03, "spin–orbit": -0.02}}]}], "notes": ["In ωB97M-V the lowest dissociative ionisation here is e⁻ + Ga(NEt2) → Ga + NEt2⁺ (rearranged) + 2 e⁻, at 8.13 eV. It's the lowest in the other methods too.", "Of the thresholds given, the lowest whose ion keeps its own bonds is e⁻ + Ga(NEt2) → Ga⁺ + NEt2 + 2 e⁻, at 8.95 eV.", "In ωB97M-V the lowest dissociative attachment here is e⁻ + Ga(NEt2) → Ga + NEt2⁻, at 2.38 eV. It's the lowest in the other methods too."]}, "structures": [{"species": "Ga(NEt2)", "spin": "singlet", "in_ωB97X-D3(BJ)": {"parts": [{"part": "Ga", "count": 1, "Hirshfeld_charge_e": 0.16}, {"part": "NEt2", "count": 1, "distances_Å": {"Ga–N": 1.888}, "Hirshfeld_charge_e": -0.16}], "zero_point_energy_eV": 3.777, "atoms_Å": "Ga 0.000 0.000 0.000; C 0.655 2.982 -0.203; C -0.498 2.666 -1.148; N -0.864 1.265 -1.103; C -1.961 0.933 -1.989; C -2.324 -0.546 -1.916; H 0.389 2.749 0.842; H 1.557 2.402 -0.466; H 0.925 4.048 -0.245; H -1.368 3.302 -0.885; H -0.213 2.957 -2.181; H -2.857 1.540 -1.739; H -1.704 1.193 -3.037; H -3.157 -0.787 -2.592; H -2.633 -0.830 -0.895; H -1.468 -1.180 -2.205"}}, {"species": "Ga(NEt2)⁺", "spin": "doublet", "⟨S²⟩_in_ωB97M-V": 0.75, "starts_relaxed": {"by the learned potential": 18, "by DFT": 3}, "in_ωB97X-D3(BJ)": {"parts": [{"part": "Ga", "count": 1, "Hirshfeld_charge_e": 0.52, "Hirshfeld_spin": 0.03}, {"part": "NEt2", "count": 1, "distances_Å": {"Ga–N": 2.181}, "Hirshfeld_charge_e": 0.48, "Hirshfeld_spin": 0.97}], "zero_point_energy_eV": 3.721, "atoms_Å": "Ga 0.000 0.000 0.000; C 0.525 3.103 -0.315; C -0.632 2.841 -1.268; N -1.023 1.455 -1.264; C -2.112 1.059 -2.120; C -2.407 -0.430 -2.004; H 0.253 2.860 0.726; H 1.422 2.527 -0.601; H 0.809 4.165 -0.331; H -1.520 3.451 -1.009; H -0.378 3.126 -2.308; H -2.997 1.672 -1.859; H -1.856 1.346 -3.159; H -3.239 -0.713 -2.664; H -2.704 -0.704 -0.978; H -1.537 -1.038 -2.307"}}], "run_times": ["ωB97X-D3(BJ) relaxations of a neutral species, with its vibrations, and its single points in four functionals and with spin–orbit coupling, and its ions at that structure, its Hartree–Fock orbitals and its dipole in small fields, in PySCF (16 atoms): 314 s on 8 vCPUs (AMD EPYC).", "CCSD(T) in a quadruple-zeta basis, in PySCF, 3 runs (16 atoms): 507 to 3,643 s each on 16 vCPUs (AMD EPYC, Intel Xeon).", "search over the ions' shapes, conformers and spins, with the learned potential OrbMol-v2, 2 runs (15 to 16 atoms): 37 to 168 s each on 4 vCPUs (AMD EPYC).", "ωB97X-D3(BJ) relaxations of a cation, with its vibrations, and its single points in four functionals and with spin–orbit coupling, in PySCF (16 atoms): 666 s on 8 vCPUs (AMD EPYC).", "ωB97X-D3(BJ) relaxations of an anion, in PySCF (16 atoms): 609 s on 8 vCPUs (AMD EPYC).", "ωB97X-D3(BJ) relaxations of a neutral species, with its vibrations, and its single points in four functionals and with spin–orbit coupling, and its ions at that structure, its Hartree–Fock orbitals and its dipole in small fields, in PySCF, 2 runs (1 to 15 atoms): 36 to 705 s each on 4 vCPUs (AMD EPYC).", "CCSD(T) in a quadruple-zeta basis, in PySCF, 3 runs (1 atoms): 9 to 18 s each on 4 vCPUs (AMD EPYC).", "ωB97X-D3(BJ) relaxations of a cation, with its vibrations, and its single points in four functionals and with spin–orbit coupling, in PySCF, 2 runs (1 to 15 atoms): 10 to 371 s each on 4 vCPUs (AMD EPYC).", "ωB97X-D3(BJ) relaxations of an anion, with its vibrations, and its single points in four functionals and with spin–orbit coupling, in PySCF, 2 runs (1 to 15 atoms): 19 to 432 s each on 4 vCPUs (AMD EPYC).", "CCSD(T) in a quadruple-zeta basis, in PySCF, 6 runs (15 atoms): 184 to 854 s each on 8 vCPUs (AMD EPYC, Intel Xeon)."]}